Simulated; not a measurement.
{"formula": "GdNiP", "space_group": "P6_3/mmc", "property": "Mössbauer parameters", "of": {"nucleus": "155Gd"}, "method": {"name": "r²SCAN", "program": "dft", "known_error": "In our tests its isomer shifts missed 17 measured ones by 0.02 mm/s on average, of a range of 0.7."}, "notes": ["The parameters are for atoms at rest. Velocities are for the γ ray of 86.5 keV. The coupling is eQVzz, for the ground level's tabulated quadrupole moment Q of +1270 mb (Stone, IAEA, INDC(NDS)-0833, 2021). A site's number counts its element's sites in the structure's order.", "The isomer shift is against a source in SmPd₃, from the density at the nucleus by a straight line that is fitted to the measured shifts of 17 sites. Thirteen of those sites are in closely related silicides, and none is in an oxide. In our tests on three metals, Vzz was 0.4 to 1.6 times the measured one.", "Spin–orbit coupling is left out, which can move the gradients at and beside Gd. In our tests it moved some heavy elements' by next to nothing, and Bi's in Bi₂Se₃ by over half.", "The gradients are those of the magnetic state, whose order, uneven filling of the orbitals or slight distortion can give a site a gradient or an asymmetry that the structure's symmetry forbids.", "The remaining notes are on the crystal's structure and ground state.", "r²SCAN can choose the wrong magnetic order in a metal."], "values": {"sites": {"Gd1": {"isomer_shift_mm_per_s": 0.52, "quadrupole_coupling_mm_per_s": -1.33, "Vzz_1e21_V_per_m2": -3.01, "asymmetry": 0, "Vzz_axis": "along c"}, "Gd2": {"isomer_shift_mm_per_s": 0.51, "quadrupole_coupling_mm_per_s": -1.14, "Vzz_1e21_V_per_m2": -2.59, "asymmetry": 0, "Vzz_axis": "along c"}}, "mean_isomer_shift_mm_per_s": 0.51}, "structure": {"cell": {"a": 3.887, "c": 15.821}, "sites": [["Gd", "2a", 0, 0, 0], ["Gd", "2b", 0, 0, 0.25], ["Ni", "4f", "1/3", "2/3", 0.1259], ["P", "4f", "1/3", "2/3", 0.624]], "relaxed_in": "r²SCAN", "starting_structure": "a calculated one from the Open Quantum Materials Database"}, "ground_state": {"method": "r²SCAN", "program": "dft", "energy_above_hull_meV_per_atom": 0, "magnetic_order": "ferromagnetic"}, "notes_on_the_results": {"notes": ["At Gd2, a coarser mesh of k-points changes the quadrupole coupling by 0.06 mm/s.", "No hyperfine field is given, since in our tests at Eu and Gd its contact part was 3 to 8 times the whole measured field."]}, "run_times": {"this_property": ["r²SCAN single point with electric field gradients, 2 runs (12 atoms, spin-polarised): 36 s (676 k-points) and 39 s (1,024 k-points) on 16 vCPUs (AMD EPYC)."]}}